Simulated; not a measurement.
{"formula": "La3Ag3Au2", "space_group": "P-62m", "property": "relaxed structure and formation energy", "method": {"name": "r²SCAN", "program": "our DFT code", "known_error": "On alloys and other crystals with few anions or none in our tests, it missed measured formation enthalpies by 0.05 eV per atom and volumes by 1.5% on average. Its competing phases and elements may have used any of our builds. Put on one zero, their energies agreed within 0.13 meV per atom in nine of ten, but about one magnetic run in fifty ended in another state."}, "notes": ["A learned potential took the relaxation's first steps, and DFT finished it. No distortion of lower symmetry was looked for, except any that an order of spins or orbitals brings, so the crystal may be unstable against one.", "The values with spin–orbit coupling rest on a further run, with no atom moved. All the others leave it out. In our tests on six compounds, our DFT code and VASP differed by 0.01 eV per atom on average in the coupling's effect on the formation energy.", "The hull is built from a list of measured and predicted phases of these elements, in the same method. Most of those were relaxed by a learned potential and then loosely by DFT, which in a few left the potential's cell as it was.", "In our tests the cohesive energies of 22 transition metals missed by 0.4 eV per atom on average, and a compound carries its elements' errors in proportion.", "The states at the Fermi level are averaged over about 0.1 eV.", "The formation energy is relative to double hcp La, fcc Ag and fcc Au.", "Our list of phases has no other structure of this formula, so none was compared."], "values": {"formation_energy_eV_per_atom": -0.539, "energy_above_hull_meV_per_atom": 49, "cohesive_energy_eV_per_atom": 3.95, "band_gap_eV": 0.0, "states_at_fermi_level_per_eV_per_atom": 0.76, "unenhanced_sommerfeld_coefficient_mJ_per_K2_per_mol_of_atoms": 1.78, "density_g_per_cm3": 9.22, "volume_Å3_per_atom": 25.53, "magnetic_order": "none", "formation_energy_with_spin_orbit_eV_per_atom": -0.554, "band_gap_with_spin_orbit_eV": 0.0, "states_at_fermi_level_with_spin_orbit_per_eV_per_atom": 0.72, "dimensions_of_bonding": 3, "is_polar": false, "nearest_neighbours_Å": {"Ag–Ag": 3.01, "Ag–Au": 3.01, "La–Au": 3.13}, "neighbours": {"La": "4 Au at 3.13 Å and 6 Ag (4 at 3.25 and 2 at 3.59 Å)", "Ag": "2 Ag at 3.01 Å, 2 Au at 3.01 Å and 6 La (4 at 3.25 and 2 at 3.59 Å)", "Au": "3 Ag at 3.01 Å and 6 La at 3.13 Å"}, "lowest_mixture_of_other_formulas": [{"formula": "La3Ag4Au2", "space_group": "P-62m", "share_of_atoms": 0.562, "formation_energy_eV_per_atom": -0.545, "structure_is_from": "our own calculations"}, {"formula": "LaAu", "space_group": "Cmcm", "share_of_atoms": 0.25, "formation_energy_eV_per_atom": -0.9, "structure_is_from": "the Materials Project"}, {"formula": "LaAg2", "space_group": "Imma", "share_of_atoms": 0.188, "formation_energy_eV_per_atom": -0.3, "structure_is_from": "the Materials Project"}], "energy_above_that_mixture_meV_per_atom": 49}, "structure": {"cell": {"a": 7.607, "c": 4.075}, "sites": [["La", "3f", 0.3828, 0, 0], ["Ag", "3g", 0.7714, 0, 0.5], ["Au", "2d", "1/3", "2/3", 0.5]], "relaxed_in": "r²SCAN", "before_relaxation": {"source": "a calculated one from the Alexandria database", "space_group": "P-62m", "cell": {"a": 7.661, "c": 4.086}, "sites": [["La", "3f", 0.387, 0, 0], ["Ag", "3g", 0.7719, 0, 0.5], ["Au", "2d", "1/3", "2/3", 0.5]]}}, "notes_on_the_results": {"notes": ["No lower state came from starting with parallel or opposed spins."]}, "run_times": {"relaxation_and_ground_state": ["The learned potential PET-MAD, first guess at the structure, which DFT may not use (8 atoms): 14 s on 4 vCPUs (AMD EPYC).", "Our DFT code, r²SCAN single point, 11 runs: from 10 s (8 atoms, 225 k-points, light settings) to 52 s (16 atoms, 5×5×5 k-mesh, spin-polarised, light settings) on 4 vCPUs (AMD EPYC), summing to 4.5 min.", "Our DFT code, r²SCAN single point, 3 runs (16 atoms, spin-polarised, light settings): from 25 s (5×5×5 k-mesh) to 46 s (162 k-points) on 16 vCPUs (AMD EPYC), summing to 1.8 min.", "Our DFT code, r²SCAN relaxation (8 atoms, 225 k-points, 4 steps): 28 s on 4 vCPUs (AMD EPYC).", "Our DFT code, r²SCAN single point with band energies (8 atoms, 250 k-points, bands at 120 k-points): 36 s on 4 vCPUs (AMD EPYC).", "Our DFT code, r²SCAN single point with density of states (8 atoms, 112 k-points, 896-point k-mesh for the density of states): 23 s on 4 vCPUs (AMD EPYC).", "Our DFT code, r²SCAN+SOC single point with density of states (8 atoms, 112 k-points, 896-point k-mesh for the density of states): 28 s on 16 vCPUs (AMD EPYC).", "Together these used 61 vCPU-minutes."]}}